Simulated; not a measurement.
{"formula": "SiSe2", "space_group": "Ibam", "property": "relaxed structure and ground state", "method": {"name": "rVV10", "program": "VASP 6.6.1", "in_general": "The crystal is relaxed with density functional theory in VASP, a plane-wave PAW code, using rVV10, a nonlocal van der Waals functional, with spin. DFT starts from a learned potential's guess (PET-MAD or PET-OMat) where that lies near the starting structure, and from the starting structure too where the guess goes far. A few collinear magnetic orders are tried wherever a moment survives, and the relaxation keeps the starting symmetry unless such an order lowers it. All this is at 0 K, for perfectly ordered crystals, without zero-point energy, spin–orbit coupling or a Hubbard U. VASP gives the energies, forces and stresses, and our own optimiser moves the atoms and the cell, with the stress corrected for the finite cutoff."}, "values": {"volume_Å3_per_atom": 28.22, "density_g_per_cm3": 3.65, "formation_energy_eV_per_atom": -0.336, "band_gap_eV": 1.26, "least_direct_gap_eV": 1.54, "magnetic_order": "none"}, "structure": {"cell": {"a": 5.942, "b": 9.583, "c": 5.948}, "sites": [["Si", "4a", 0, 0, 0.25], ["Se", "8j", 0.2217, 0.126, 0]], "relaxed_in": "rVV10", "starting_structure": "a measured one from the Crystallography Open Database", "before_relaxation": {"space_group": "Ibam", "cell": {"a": 5.998, "b": 9.669, "c": 5.851}, "sites": [["Si", "4a", 0, 0, 0.25], ["Se", "8j", 0.2116, 0.1234, 0]]}}, "measured": ["Measured at an unlisted temperature: a = 5.998 Å, b = 9.669 Å and c = 5.851 Å (Peters and Krebs, Acta Crystallographica B 38, 1270, 1982; COD 2107125). The relaxed volume is 0.2% smaller. In the measured cell, the relaxed fractional coordinates put every atom within 0.07 Å of its measured place."], "notes_on_the_results": {"notes": ["Relaxed SiSe₂: space group Ibam, 6 atoms in the primitive cell, 28.22 Å³ per atom, 3.65 g/cm³", "Neighbours: Si has 4 Se at 2.32 Å [SiSe₄ tetrahedron, angles 100 to 117°]. Se has 2 Si at 2.32 Å (80° apart). The shortest Si–Si distance is 2.97 Å.", "The strongest bonds, judged by their lengths, form chains, and the shortest contact between those is Se–Se at 3.80 Å.", "Formation energy: −0.336 eV per atom, from Si (space group Fd-3m) and trigonal Se (space group P3_121).", "Magnetism: no moments survive from a start with parallel spins.", "Band gap (rVV10): 1.26 eV, indirect, from a point near k = (0.59, 0, 0) to the zone-boundary point k = (0, 1, 0). The least direct gap is 1.54 eV, at the zone-boundary point k = (0, 1, 0). Here k is in the reciprocal axes of the conventional cell."]}, "run_times": {"this_calculation": ["VASP, rVV10 single point (6 atoms, 3×3×3 k-mesh, spin-polarised, light settings): 26 s on 16 vCPUs (Intel Xeon).", "The learned potential PET-OMat, finite-difference Hessian to precondition DFT's relaxation, 3 runs (6 atoms): 8 to 10 s each on 4 vCPUs (AMD EPYC), summing to 28 s.", "VASP, rVV10 relaxation, 3 runs (6 atoms): from 67 s (3×3×3 k-mesh, 3 steps) to 1.8 min (5×5×5 k-mesh, 3 steps) on 16 vCPUs, summing to 4.6 min.", "VASP, rVV10 single point with band energies (6 atoms, 72 k-points, bands at 89 k-points): 61 s on 16 vCPUs (Intel Xeon).", "Together these used 98 vCPU-minutes."]}}